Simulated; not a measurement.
{"formula": "CaSi2", "space_group": "I4_1/amd", "property": "Seebeck coefficient against doping and temperature", "of": {"carriers": "holes"}, "method": {"name": "Boltzmann equation at a constant relaxation time, on r²SCAN's bands with spin–orbit coupling", "program": "The DFT code and BoltzTraP2 26.3.1", "known_error": "In our tests on six undoped semimetals at 300 K, it had the wrong sign in four, and missed the measured coefficients by 9 to 177 μV/K. In later tests with the DFT code on ScAs and WSi₂, whose bands overlap by over 1 eV, it had the right signs, and missed their small coefficients by up to 7 μV/K. Our only test on a doped crystal whose bands overlap by over 0.1 eV in r²SCAN was Cu₃SbSe₄, which is really a semiconductor, and there it missed measured coefficients by up to 340 μV/K."}, "notes": ["Each mass is that of one parabolic band with as many holes and the same conductivity or Seebeck coefficient. Those are of the holes alone, and count the undoped crystal's own among them.", "The values without an axis are for grains of all orientations side by side.", "While one sign of carrier conducts, the coefficient depends on how the relaxation time changes with energy, and not on its length. The second set of values has scattering in proportion to the density of states, which in doped crystals missed measurements by more, nearly always falling short, and sometimes had the wrong sign. Among undoped semimetals it had the measured sign in CoSi, NbP, NbAs, TaAs and ScAs, but on r²SCAN's bands not in Fe₂VAl.", "Doping only moves the Fermi level in the static crystal's bands, which is crude at 10²¹ per cm³. Phonon drag and polarons are left out, and whether the crystal can be so doped or so heated isn't calculated.", "The remaining notes are on the crystal's structure and ground state.", "A real form can lie above another if it is made at high pressure or temperature. DFT can also misrank two forms, as r²SCAN puts rutile above anatase, and hcp Co above bcc."], "caution": "Some of these results are doubtful; see the notes after them.", "structure": {"origin_choice": 2, "cell": {"a": 4.261, "c": 13.516}, "sites": [["Ca", "4a", 0, 0.75, 0.125], ["Si", "8e", 0, 0.25, 0.2902]], "relaxed_in": "r²SCAN", "starting_structure": "a calculated one from the Materials Project"}, "values": {"seebeck_coefficient_microvolt_per_K": null}, "ground_state": {"method": "r²SCAN", "program": "dft", "energy_above_hull_meV_per_atom": 24, "magnetic_order": "none"}, "notes_on_the_results": {"notes": ["The interpolation misses further points by about 16 meV, which is more than our check allows. So the figures are only a guide, and aren't counted as this crystal's values.", "The undoped crystal's own electrons and holes change the coefficient by 10 μV/K or more up to 10²¹ per cm³ at 300 K, up to 10²¹ at 600 K and up to 10²¹ at 900 K, and the second set's often at heavier doping and lower temperature too. Those values, of which some even have their sign reversed, hang on the overlap, and on giving electrons and holes the same relaxation time. r²SCAN can close a real gap.", "The bands have an overlap of 1.20 eV, against an overlap of 1.14 eV without spin–orbit coupling. A narrow gap or an overlap can change much with the method, and these results with it.", "Within 0.3 eV of their top, the valence bands have maxima at a point near k = (0.19, 0.02, 0) (4 valleys) and at a point near k = (0.21, 0.21, 0.08) (4 valleys, 0.02 eV lower). Here k is in the reciprocal axes of the conventional cell. Valleys with a barrier of under 15 meV between them count as one.", "BoltzTraP2 interpolated the bands from 697 k-points that symmetry leaves distinct, and misses further points in and around the overlap by about 16 meV.", "If the real crystal has a gap, even HSE06 may leave it too narrow or closed, since the structure was relaxed without one, which can move the bonds that set it.", "The undoped values hang on the overlap, and the coefficient above all on the assumption that electrons and holes have the same relaxation time.", "The highest power factor is sought among the dopings of 10¹⁷ to 10²¹ per cm³ that give the coefficient the carriers' own sign, and leave the Fermi level within 0.5 eV of the overlap. At 300 K it is still rising at one of those limits. At 600 and 900 K there is no such doping. At 300 K its coefficient is under 100 μV/K in size, so the carriers' own conduction of heat would leave a poor thermoelectric.", "The remaining notes are on the crystal's structure and ground state.", "The crystal lies 24 meV per atom above another structure of this formula, one from the Materials Project in space group R-3m."]}, "run_times": {"this_property": ["r²SCAN+SOC single point with band energies, 4 runs (6 atoms, 400 k-points): from 6 s (bands at 260 k-points) to 8 s (bands at 38 k-points) on 16 vCPUs, summing to 28 s.", "BoltzTraP2, band interpolation and Boltzmann transport (6 atoms, 8 bands, 697 irreducible k-points): 26 s on 4 vCPUs (AMD EPYC).", "BoltzTraP2, band interpolation and search for valleys (6 atoms, 8 bands, 697 irreducible k-points): 19 s on 4 vCPUs (AMD EPYC).", "Together these used 10 vCPU-minutes."]}}